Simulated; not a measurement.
{"formula": "AgMn4O8", "space_group": "C2/m", "property": "magnetic ground state among collinear orders", "method": {"name": "r²SCAN+U (U = 1.7 eV on Mn)", "program": "dft", "known_error": "On oxides and halides with a U in our tests, it told rightly whether a magnet has a net moment or is an antiferromagnet in 158 of 184, missed measured ordered moments by 0.3 μB on average, and gave an order to 10 of 11 that really have none. Its competing phases and elements may have used any of our builds. Put on one zero, their energies agreed within 0.13 meV per atom in nine of ten, but about one magnetic run in fifty ended in another state."}, "notes": ["The moments are spins alone, and a site's is that within a sphere whose radius is about 0.4 of its atom's shortest bond.", "A label such as Mn1 counts that element's sites, in the structure's order.", "The polarisation is averaged over about 0.1 eV.", "The crystal lies 78 meV per atom above another structure of this formula, one from OQMD in space group I4/m."], "caution": "Some of these results are doubtful; see the notes after them.", "structure": {"cell": {"a": 10.252, "b": 5.725, "c": 7.646, "beta": 131.88}, "sites": [["Ag", "2a", 0, 0, 0], ["Mn", "4h", 0, 0.249, 0.5], ["Mn", "4i", 0.2563, 0, 0.5155], ["O", "4i", 0.1681, 0, 0.6669], ["O", "4i", 0.332, 0, 0.3428], ["O", "8j", 0.0875, 0.242, 0.3201]], "relaxed_in": "r²SCAN+U (U = 1.7 eV on Mn)", "starting_structure": "a calculated one from the Alexandria database"}, "values": {"magnetic_order": "ferromagnetic", "kind_of_order_is_decided_in_this_method": true, "net_moment_μB_per_formula_unit": 13.0, "magnetisation_T": 0.91, "site_moments_μB": {"Ag": -0.09, "Mn1": 3.16, "Mn2": 2.71, "O1": -0.06, "O2": -0.06, "O3": -0.06}, "spin_polarisation_at_fermi_level_percent": 100, "whole_band_gap_of_the_insulating_spin_eV": 2.41, "list_of_orders": [{"order": "parallel spins", "energy_meV_per_magnetic_atom": 0}, {"order": "spins opposed in none of the Mn1–Mn1 pairs at 2.85 Å, none of the Mn2–Mn2 pairs at 2.87 Å and all at 5.52 Å", "energy_meV_per_magnetic_atom": 9.1}, {"order": "spins opposed in all of the Mn1–Mn1 pairs at 2.85 Å, half of the Mn2–Mn2 pairs at 2.87 Å and all at 5.52 Å", "energy_meV_per_magnetic_atom": 31}]}, "ground_state": {"method": "r²SCAN+U", "program": "dft", "energy_above_hull_meV_per_atom": 78}, "notes_on_the_results": {"notes": ["By their coarse meshes of k-points, the list's energies can be several meV off.", "This is the lowest state found from 13 collinear starts. The list's distances and energies, per Mn, are from rougher runs with fewer k-points, on the structure relaxed from parallel spins. With the two compared states relaxed and with the full k-points, the best other state lies 9.0 meV per Mn higher. The list leaves out further states, from +35 up.", "The electrons with a U may settle in several states, and this is the lowest that a search found in this cell.", "It is a half-metal, with its gap in the minority spin.", "The crystal comes out as a metal with its U, which suits insulators: a U favours moments, and an order of charges or orbitals that would open a gap can be missed."]}}